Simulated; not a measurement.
{"formula": "BP", "crystal": "BP", "space_group": "F-43m", "property": "how much a point defect lowers the lattice thermal conductivity", "of": {"defect": "Mg on B's site", "site": "4a (0, 0, 0)", "charge": 0, "unpaired_electrons": 1, "masses_amu": {"Mg": 24.3, "B": 10.8}, "1e20_per_cm3_as_percent_of_the_atoms": 0.12}, "method": {"programs": "VASP 6.6.1, with our own scripts for the relaxations and force constants", "steps": ["The defect's spin and starting structure were taken from a separate search of ours in VASP, among several structures.", "The aim was to relax it in r²SCAN in supercells of 64 and 216 sites, and in HSE06 and PBEsol in 64, and to take its force constants from moving the nearby atoms by ±0.02 Å, for its scattering of phonons. The runs have a cutoff of 420 eV and one k-point, away from Γ, but for r²SCAN's relaxation in the small supercell, which has 4 symmetric ones."], "sites_in_the_supercells": {"small": 64, "large": 216}}, "no_result": "Relaxed in r²SCAN, in the small supercell with 4 symmetric k-points, its highest filled level lies only 0.04 eV below the lowest empty one of that spin. Its vibrations would then mix those levels, which force constants don't describe.", "structure": {"host": {"cell_in_Å": {"r²SCAN": {"a": 4.532}, "HSE06": {"a": 4.516}, "PBEsol": {"a": 4.521}}, "sites_in_r²SCAN": [["B", "4a", 0.0, 0.0, 0.0], ["P", "4c", 0.25, 0.25, 0.25]], "starting_structure": "a measured one from the Crystallography Open Database"}}, "run_times": ["r²SCAN relaxation in VASP (64 atoms): 354 s on 32 vCPUs (AMD EPYC)."]}